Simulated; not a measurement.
{"property": "capture of carriers at a defect's level", "host": "α-quartz SiO₂", "formula": "SiO2", "space_group": "P3_221", "defect": "an interstitial K", "symbol": "K_i", "level": "(0/-1)", "method": "Every value is calculated by DFT, and not measured, in our plane-wave PAW DFT code. Each is under its method's name: the screened hybrid HSE06; DD-r²SCAN, which is r²SCAN with a share of 1/ε∞ = 0.417 of unscreened exact exchange; the middle-range hybrid HISS; or plain r²SCAN, whose gap is too narrow. The cell has 144 sites, on r²SCAN's lattice, with one mean-value k-point and smooth cutoffs centred on 510 eV (HSE06 and HISS) and 540 eV (DD-r²SCAN and r²SCAN). Each charge's start came from a search of many sites, shapes and spins in r²SCAN and HSE06, on an earlier build. HSE06 relaxed those starts. To find two states that a downhill path joins, one charge's structure is then given the other charge and relaxed. Each method relaxed both states at those spins, and followed each along the line through the minima, with closed shells kept unpolarised. Lower electronic states were searched for at both minima's structures, and not at the other points. The points take a looser SCF tolerance than the default, which moved a test's energy by under 0.2 meV. Where the carrier leaves its orbital on the defect, the difference of the two curves is extended as a straight line. Levels have Kumagai and Oba's correction (Phys. Rev. B 89, 195205), and count from that method's own band edges. The ions beyond the cell are added, as a second vibration that a point charge displaces, to the relaxation energies, Huang–Rhys factors, light, barriers and cross-sections. Cross-sections follow Alkauskas, Yan and Van de Walle (Phys. Rev. B 90, 075202), on each method's anharmonic curves. All take HSE06's electron–phonon coupling with the bands within 26 meV of the edge, uncorrected for the cell's charge, and a point charge's Sommerfeld factor at HSE06's harmonic mean mass. That analysis is by our own code. There is no spin–orbit coupling, dispersion term, vibrational entropy or narrowing of the gap by vibrations.", "lab_check": {"result": "This kind missed most of the marks that were set before it was compared with measurements. Only its levels passed. The figures are HSE06's, mostly for Si, Ge and GaN, and no gate oxide or silicon nitride was checked.", "levels": "Passed in HSE06 and DD-r²SCAN, and missed in the other two. 55 of 57 were found, and missed by 0.13 eV on average (10% of the gap), and by up to 0.67. DD-r²SCAN's missed by 0.13, HISS's by 0.18 and r²SCAN's by 0.28. Differences within a host missed by 0.14 eV, which is 90% of their mean size, though those over 0.2 eV had the right sign in 93% of pairs. The only three in oxides (Ga₂O₃ and ZnO) were all about 0.4 eV too shallow (34 to 71% of their depth). HSE06's gaps of GaN and AlN are 8% too narrow, and the other hybrids' 5 to 16% too wide. Oxides' gaps may be further off.", "relaxation_energies": "Missed. 20 were too large by 0.17 eV on average (53% of the measured mean), as an offset and not a factor, and the other hybrids' were larger still. In GaN about 0.07 eV of that comes from how the measured ones are defined. Changes within a host were good to 28%, and those over 0.1 eV had the right sign in 96% of pairs. Ten phonon energies were 37% too low, largely as they leave out the ions beyond the cell.", "light": "Missed. All 16 energies were too low, by 0.45 eV on average (17%; DD-r²SCAN's missed by 12% and HISS's by 11%) and by up to 1.3 in ZnO, though changes over 0.2 eV within a host all had the right sign. Ten widths in GaN were within 11% on average, but their order was unreliable.", "cross_sections": "Missed badly. 30 of 44 got a value. The 16 that release under three times their relaxation energy were off by a median factor of 10, and by up to 10⁵. The other 14 were off by a median factor of about 6,000, and by up to 10¹⁰ or more, nearly all too low, as were all 7 at attractive centres.", "barriers": "Missed. The cross-sections' own had a value for only 11, which missed by 0.02 eV on average, or as much as their size. Of the 16 classical barriers on the curves, 8 were under 0.1 eV, and the rest were 0.12 to 2.3 eV. So a high barrier or a small cross-section here doesn't show that the real capture is slow."}, "known_error": "A random sample, of 69 levels of 25 defects, was repeated in HSE06 in a cell about twice as large, at one k-point. In gaps over 2 eV the levels moved by 0.3% of the gap on average, the relaxation energies by 1.5% of their mean and the barriers by 5% of theirs. In narrower gaps those were 1.3%, 7% and 27%, the last mostly in a few cases. Cross-sections typically moved under twofold, but at worst by over 10⁵ (in Ge). By the later, fuller set of those repeats, about one in nine distances between the minima, and one in seven Huang–Rhys factors, moved by 10% or more. Searching 26 crossings in all coordinates changed their barriers by about 20% of their mean, and lowered 5 by over 0.1 eV. In a small cell, VASP's HSE06 repeated 172 sums of the two relaxation energies to 0.3% of their mean in the wider gaps, and to 0.5% in the narrower. In one more it ended in another electronic state, and was 55% higher. A barrier that rests on an extended curve is rough. Searching 61 defects again, with three times the random moves, found a lower state at 7 of their 183 stable charges (4%).", "definitions": "Q is the mass-weighted distance along the straight line from the higher charge's minimum (x = 0) to the lower's (x = 1). A charge's relaxation energy is its energy at the other's structure above its own minimum. Its phonon energy is from the cell's curvature along Q about that minimum, and its Huang–Rhys factor counts the phonons in its relaxation. A barrier on the curves is the least classical energy at which the two states meet, with the carrier at its band's edge. Tunnelling or a crossing off the line can make a real activation energy far lower, and a repulsive centre's field adds to it. Marcus's is (released − λ)²/4λ, for the mean relaxation energy λ, where the two are within twofold. A capture is inverted if it releases more than the final charge's relaxation energy. Light's energies are vertical ones, between the level and that band's edge. They're given where they lie in the gap and both charges keep the carrier on the defect, and don't show that it glows. A width is at half height, for a Gaussian. It takes one vibration along the line for all those in the cell, and so is narrower than they would give wherever soft and stiff ones both take part. A cross-section is for direct capture by many phonons alone, into one final structure, and is the coefficient over √(3kT/m), with the density-of-states mass. It leaves out capture through excited or hydrogen-like states, other vibrations, Auger capture and light, so a real one can be far larger. The carrier is taken to be in its band, though many oxides trap holes by themselves. A host's atom between the sites, with an empty site beside it, has sometimes just swung aside by about 1 Å, with its bonds whole. A small v is a vacancy.", "notes_with_values_in_HSE06_unless_they_name_another_method": ["Some of these results are doubtful; see the notes after them."], "band_gap_eV": {"HSE06": 7.82, "DD-r²SCAN": 10.58, "HISS": 8.97, "r²SCAN": 6.61}, "level_above_valence_band_eV": {"HSE06": 5.4, "DD-r²SCAN": 7.41, "HISS": 6.3, "r²SCAN": 4.64}, "distance_between_the_minima_u½Å": {"HSE06": 6.2, "DD-r²SCAN": 6.32, "HISS": 6.47, "r²SCAN": 6.31}, "longest_move_of_an_atom_Å": {"HSE06": 0.44, "DD-r²SCAN": 0.43, "HISS": 0.45, "r²SCAN": 0.44}, "part_of_each_relaxation_energy_from_ions_beyond_the_cell_eV": 0.33, "states": [{"charge": 0, "net_spin_μB": 1, "structure_in_HSE06": "One Si lies between the sites, with 3 O at 1.58 to 1.64 Å. One K lies between the sites, with 7 O at 2.33 to 2.94 Å. A 4-fold site of Si is empty, 1.44 Å from the Si and 1.93 Å from the K. Those two atoms are 3.20 Å apart.", "relaxation_energy_eV": {"HSE06": 2.51, "DD-r²SCAN": 2.76, "HISS": 2.76, "r²SCAN": 2.42}, "phonon_energy_meV": {"HSE06": 23, "DD-r²SCAN": 24, "HISS": 23, "r²SCAN": 23}, "Huang_Rhys_factor": {"HSE06": 97.0, "DD-r²SCAN": 110.0, "HISS": 110.0, "r²SCAN": 94.0}}, {"charge": -1, "net_spin_μB": 0, "structure_in_HSE06": "One Si lies between the sites, with 3 O at 1.62 to 1.69 Å and 1 Si at 2.55 Å. One K lies between the sites, with 7 O at 2.34 to 2.95 Å. A 4-fold site of Si is empty, 1.87 Å from the Si and 1.71 Å from the K. Those two atoms are 3.34 Å apart.", "relaxation_energy_eV": {"HSE06": 1.91, "DD-r²SCAN": 2.03, "HISS": 2.06, "r²SCAN": 1.8}, "phonon_energy_meV": {"HSE06": 27, "DD-r²SCAN": 28, "HISS": 28, "r²SCAN": 27}, "Huang_Rhys_factor": {"HSE06": 60.0, "DD-r²SCAN": 64.0, "HISS": 64.0, "r²SCAN": 57.0}}], "electron_capture": {"reaction": "K_i(0) + e⁻ → K_i(-1)", "centre": "neutral", "energy_released_eV": {"HSE06": 2.42, "DD-r²SCAN": 3.17, "HISS": 2.67, "r²SCAN": 1.97}, "barrier_on_the_curves_eV": {"HSE06": 0.08, "r²SCAN": 0.01}, "Marcus's_barrier_eV": {"HSE06": 0.0, "DD-r²SCAN": 0.06, "HISS": 0.01, "r²SCAN": 0.0}, "emitted_light_eV": {"HSE06": 0.51, "DD-r²SCAN": 1.14, "HISS": 0.62, "r²SCAN": 0.17}, "its_width_at_0_K_eV": {"DD-r²SCAN": 0.56}, "absorbed_light_that_frees_the_carrier_eV": {"HSE06": 4.93, "DD-r²SCAN": 5.93, "HISS": 5.43, "r²SCAN": 4.39}, "doubts_on_the_cross_section": "With the coupling at K_i(0) instead, HSE06 gives 1.3e-15 cm². A value over 8.7e-14 cm² passes what s-wave scattering allows at 300 K, so it only shows that the capture is very fast.", "direct_multiphonon_cross_section_at_300_K_cm²": {"HSE06": 5.8e-14, "DD-r²SCAN": 3.9e-16, "HISS": 3.3e-14, "r²SCAN": 2.6e-13}, "its_range_among_the_hybrids_in_decades": 2.2, "in_HSE06": {"coupling_eV_per_u½Å": 0.072, "coupling_taken_at": "K_i(-1)", "Sommerfeld_factor_at_300_K": 1.0, "coefficient_at_300_K_cm³_per_s": 9.6e-07, "cross_section_cm²": {"150 K": 6.4e-14, "450 K": 5.8e-14}, "its_activation_energy_near_300_K_eV": 0.0}}, "hole_capture": {"reaction": "K_i(-1) + h⁺ → K_i(0)", "centre": "attractive", "energy_released_eV": {"HSE06": 5.4, "DD-r²SCAN": 7.41, "HISS": 6.3, "r²SCAN": 4.64}, "barrier_rests_on_an_extended_curve_in": "HSE06 and DD-r²SCAN", "barrier_on_the_curves_eV": {"DD-r²SCAN": "over 2.5", "HISS": "not found, as too few points count"}, "Marcus's_barrier_eV": {"HSE06": 1.15, "DD-r²SCAN": "over 2.5", "HISS": 1.57, "r²SCAN": 0.75}, "emitted_light_eV": {"HSE06": 2.9, "DD-r²SCAN": 4.65, "HISS": 3.54, "r²SCAN": 2.22}, "its_width_at_0_K_eV": {"HSE06": 0.67, "DD-r²SCAN": 0.71, "HISS": 0.7, "r²SCAN": 0.62}, "absorbed_light_that_frees_the_carrier_eV": {"HSE06": 7.31, "DD-r²SCAN": 9.44, "HISS": 8.35, "r²SCAN": 6.44}, "doubts_on_the_cross_section": "An attractive centre often captures much faster through its hydrogen-like states.", "direct_multiphonon_cross_section_at_300_K_cm²": {"HSE06": 3.3e-24, "DD-r²SCAN": "under 1e-24", "r²SCAN": 2.1e-21}, "in_HSE06": {"coupling_eV_per_u½Å": 0.0069, "coupling_taken_at": "K_i(0)", "Sommerfeld_factor_at_300_K": 63.0, "coefficient_at_300_K_cm³_per_s": 1.9e-17, "cross_section_cm²": {"150 K": "under 1e-24", "450 K": 3.8e-23}, "its_activation_energy_near_300_K_eV": 0.13}}, "agreement_between_methods": {"the_level_lies": {"in the gap's upper half": "HSE06, DD-r²SCAN, HISS and r²SCAN"}, "the_lower_barrier_on_the_curves_is": {"the electron's": "HSE06, DD-r²SCAN and r²SCAN"}, "the_electron's_capture_is": {"inverted": "HSE06, DD-r²SCAN, HISS and r²SCAN"}, "the_hole's_capture_is": {"inverted": "HSE06, DD-r²SCAN, HISS and r²SCAN"}, "range_of_λ_among_the_hybrids_as_percent_of_its_mean": 9}, "atoms_in_HSE06": {"orbital_that_takes_the_carrier": "By Löwdin's projections at x = 0.5 and one k-point, which can make like atoms differ, it has 57% on Si1 (mostly p), 7% on Si2 (mostly p) and 5% on O3 (mostly p), and 1% on the half of the atoms that is furthest from the defect.", "bonds_and_near_distances_that_change_most_Å_from_0_to_-1": ["Si1–Si2 3.392 → 2.552", "O7–K1 2.766 → 2.913", "O5–K1 2.591 → 2.723", "Si2–O11 1.606 → 1.726", "O6–K1 2.620 → 2.717", "Si2–O9 1.615 → 1.666"], "columns": "atom | place at x = 0, in Å from the defect's middle | move to x = 1, in Å | moments at x = 0 and 1, in μB | Bader charges likewise", "nearest_atoms": ["K1 | -1.57 0.19 0.61 | 0.17 -0.10 -0.19 | 0.01 0.00 | 0.85 0.86", "Si1 | 1.33 -0.47 -0.58 | 0.29 -0.23 -0.19 | 0.56 0.00 | 2.56 1.94", "O2 | 1.27 -0.43 1.06 | 0.18 -0.10 -0.16 | 0.07 0.00 | -1.67 -1.67", "O4 | -0.44 2.19 0.28 | -0.08 0.06 -0.08 | 0.00 0.00 | -1.60 -1.60", "O8 | 4.22 -0.76 -0.79 | 0.10 0.00 0.17 | 0.04 0.00 | -1.69 -1.69", "O9 | 3.11 -1.58 -3.05 | -0.03 -0.08 -0.18 | 0.03 0.00 | -1.69 -1.69", "Si2 | 4.10 -1.98 -1.84 | -0.39 0.14 0.13 | 0.04 0.00 | 3.35 3.19", "O11 | 5.54 -2.30 -2.46 | -0.28 0.14 0.09 | 0.00 0.00 | -1.67 -1.66"]}, "curves_in_HSE06": {"columns": "x | Q in u½Å | the cell's energy in eV above its own minimum, of K_i(0) | of K_i(-1). Brackets mark a point that the curve leaves out, as one charge's electrons are changing their state there or before it, and a dash one that wasn't obtained.", "points": ["-0.95 | -5.89 | 2.611 | 5.463", "-0.71 | -4.42 | 1.414 | 4.106", "-0.48 | -2.97 | 0.616 | 3.062", "-0.25 | -1.54 | 0.158 | 2.255", "0.00 | 0.00 | 0.000 | 1.578", "0.25 | 1.55 | 0.146 | 1.022", "0.50 | 3.10 | 0.559 | 0.546", "0.75 | 4.65 | 1.226 | 0.168", "1.00 | 6.20 | 2.176 | 0.000", "1.24 | 7.69 | (3.341) | 0.243", "1.37 | 8.48 | (4.034) | 0.634", "1.52 | 9.41 | – | 1.447", "1.66 | 10.27 | – | 2.658"]}, "host_crystal": {"primitive_cell_Å": ["4.9192 0.0000 0.0000", "-2.4596 4.2602 0.0000", "0.0000 0.0000 5.4160"], "supercell_matrix": [[-2, 1, 0], [-2, -3, 0], [2, 1, 2]], "nearest_image_Å": 13, "means_over_directions_in_r²SCAN": {"optical_permittivity": 2.4, "static_permittivity": 4.5, "mean_longitudinal_optical_phonon_meV": 124}, "masses_of_one_band_and_valley_in_HSE06": {"electron": {"density_of_states": 0.49, "harmonic_mean": 0.49}, "hole": {"density_of_states": 4.2, "harmonic_mean": 3.0}}}, "notes_on_the_results": {"notes_with_values_in_HSE06_unless_they_name_another_method": ["This K_i(0) lies 0.28 eV above the lowest that was found at that charge, and so is metastable. The level between the two charges' lowest states is at 5.68 eV from the valence band's edge.", "K_i(0) is never the lowest charge (a negative U), by at least 0.90 eV: +1 and -1 are equal at 6.58 eV from the valence band's edge.", "In r²SCAN the carrier moves to other atoms on the way to the valence band, and the curves follow it. Its first orbital might give a lower barrier.", "A level that involves a strongly relaxed state can depend on the cell. "]}, "run_times": ["HSE06 relaxation and search for lower electronic states in our DFT code, 4 runs (145 atoms): 22 to 26 s each on one H200.", "HSE06 in our DFT code: both charges' relaxations, the points of both curves, and the searches for lower electronic states (145 atoms): 113 s on one H200.", "HSE06 relaxation of the perfect supercell, and band edges in the primitive cell, in our DFT code (144 atoms): 15 s on one H200.", "HSE06 electron–phonon couplings with the band edges in our DFT code (145 atoms): 103 s on one H200.", "DD-r²SCAN in our DFT code: both charges' relaxations, the points of both curves, and the searches for lower electronic states (145 atoms): 175 s on one H200.", "DD-r²SCAN relaxation of the perfect supercell, and band edges in the primitive cell, in our DFT code (144 atoms): 14 s on one H200.", "HISS in our DFT code: both charges' relaxations, the points of both curves, and the searches for lower electronic states (145 atoms): 219 s on one H200.", "HISS relaxation of the perfect supercell, and band edges in the primitive cell, in our DFT code (144 atoms): 24 s on one H200.", "r²SCAN in our DFT code: both charges' relaxations, the points of both curves, and the searches for lower electronic states (145 atoms): 359 s on 32 vCPUs (AMD EPYC).", "r²SCAN relaxation of the perfect supercell, and band edges in the primitive cell, in our DFT code (144 atoms): 10 s on 32 vCPUs (AMD EPYC)."]}